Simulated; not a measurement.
{"formula": "Hg2SeS", "space_group": "P-4m2", "property": "optical response and colour of a metal", "method": {"name": "r²SCAN+rVV10", "program": "dft", "known_error": "In our tests on 21 metals, its reflectance near 633 nm missed the measured one by 4 percentage points in the median, but by 19 to 28 in copper, TiN and AuAl₂, and in an earlier test by 38 in VN."}, "notes": ["The spectrum is that of independent particles, without local fields or spin–orbit coupling. The free electrons' damping isn't calculated, but taken as 0.1 eV. The transitions between bands are smeared by 0.1 eV, and their lifetimes, which would smooth peaks and dips, are left out.", "A reflectance is a flat surface's at normal incidence, and the colour is that of its mirror reflection in daylight. They and ε are means over polarisations. The film is free-standing and has that mean ε, and the sunlight is AM1.5G. The sphere is far smaller than the wavelength, and a value for a range is a mean over photon energy."], "caution": "Some of these results are doubtful; see the notes after them.", "structure": {"cell": {"a": 4.255, "c": 6.024}, "sites": [["Hg", "2g", 0, 0.5, 0.2624], ["Se", "1a", 0, 0, 0], ["S", "1c", 0.5, 0.5, 0.5]], "relaxed_in": "r²SCAN+rVV10", "starting_structure": "a calculated one from the Materials Project"}, "values": {"unscreened_plasma_energy_of_free_electrons_eV": null, "polarisation_of_plasmon_and_onset": "none, as they are those of the mean ε", "lowest_plasmon_eV": null, "interband_onset_eV": null, "reflectance_percent": {"450 nm": 31, "550 nm": 31, "633 nm": 28, "650 nm": 28}, "permittivity_at_633_nm": {"ε1": 9.1, "ε2": 4.5}, "interband_ε2": {"0.5 eV": 4.5, "0.75 eV": 4.2, "1 eV": 3.9, "1.25 eV": 3.9, "1.5 eV": 3.9, "2 eV": 4.6, "3 eV": 6.9, "5 eV": 5.1}, "colour_CIELAB": {"L*": 62, "a*": -2, "b*": -1, "C*": 3}, "sunlight_absorbed_by_an_opaque_piece_percent": 71, "daylight_through_a_10_nm_film_percent": 52, "width_of_hyperbolic_range_eV": 0.0, "absorption_of_a_small_sphere_in_water_um2_per_um3": {"400 to 700 nm": 11, "700 to 1350 nm": 3.3}, "mean_interband_ε2_from_800_to_2500_nm": 4.0}, "ground_state": {"method": "r²SCAN+rVV10", "program": "dft", "energy_above_hull_meV_per_atom": 38, "magnetic_order": "none"}, "notes_on_the_results": {"notes": ["In this method it is a semimetal, whose few free carriers depend on how the Fermi level is smeared. Their plasma energy comes out about 0.2 eV, which is too rough to count as a value, and the plasmon gets none either.", "Up to 8 eV, the mean ε₂ of the transitions between bands has local peaks of 7.5 at 2.7 eV, 8.8 at 5.6 eV and 7.7 at 7.1 eV. It is already over 1 at 0.3 eV, the lowest energy that is looked at, so no onset is given.", "The absorption of a small sphere of it in water has no strong, clear peak between 0.5 and 5 eV, but rises to 26 μm² per μm³ by 5 eV. The sphere's plasmon needs ε₁ near −3.5 and a small ε₂.", "From 7.38 eV to 7.44 eV, ε₁ is negative for one polarisation and positive for another. But to count as hyperbolic it has to be larger in size than ε₂ in both, and no such range is 0.05 eV wide. Within that stretch it comes nearest at 7.41 eV, where ε is −0.10 + 6.7i across c and 0.14 + 7.1i along c.", "The remaining notes are on the crystal's structure and ground state.", "The ground state's bands, in r²SCAN+rVV10, touch or overlap only slightly, and that functional can close a real gap."]}, "run_times": {"this_property": ["r²SCAN+rVV10 single point with independent-particle optics (4 atoms, 490 k-points, 31 empty bands, k·p interpolation between the k-points): 9.3 min on 4 vCPUs (AMD EPYC)."]}}